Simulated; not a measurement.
{"formula": "SrZnGa2Ge", "space_group": "Imm2", "property": "orbital make-up of the electronic states", "method": {"name": "r²SCAN, with Löwdin's projections of the states", "program": "our DFT code", "known_error": "In our tests on 61 crystals, our DFT code and VASP agreed within 0.05 eV on a centre and 1 point on a share nine times in ten, but another choice of orbitals often changes a share by 10 to 60% of itself, and typically moves a centre by 0.1 eV, or by 0.3 for an early metal's d and 0.7 for a metal's p."}, "notes": ["Our DFT code projects the states on free atoms' orbitals, made orthogonal by Löwdin's method, and our own script averages over energy, so counts and shares are approximate.", "A shell's centre is the mean energy of the middle 80% of its filled states, over all its element's atoms, and its marks are the means around their 10% and 90% points. Its count includes its share of the bonds, so a formally empty shell has one too.", "In our tests against measurement (in arXiv:1505.05245 and arXiv:2007.11150), r²SCAN put the d states of Zn and Cd 1.6 to 3.2 eV too high.", "Energies are from the Fermi level, and states are counted down to −17 eV. A shell may have gaps between its marks, so its centre is a mean and needn't be a level. Weight in a distant band can pull a mark far out, and the centre too.", "Densities of states are of both spins, and are converged to about 5%, except beside narrow peaks and in dips. Those at the Fermi level are averaged over about 0.1 eV, so beside a steep edge they take in its tail.", "The rest of the states lies in shells that aren't named, such as most elements' outer s, or in no orbital, as between the atoms. Most metals' empty p shells aren't projected on, so their neighbours' counts and shares take in part of that weight.", "The empty d shell of Sr is projected on for the shares, and not for the counts.", "The d shell of Sr is wide enough to take in part of the neighbours' states, so its weight at the Fermi level can be too high."], "structure": {"cell": {"a": 4.461, "b": 4.392, "c": 10.545}, "sites": [["Sr", "2a", 0, 0, 0], ["Zn", "2b", 0, 0.5, 0.2483], ["Ga", "2a", 0, 0, 0.6242], ["Ga", "2b", 0, 0.5, 0.7511], ["Ge", "2a", 0, 0, 0.3859]], "relaxed_in": "r²SCAN", "starting_structure": "a calculated one from the Alexandria database"}, "values": {"filled_shells": {"Zn 3d": {"electrons_per_atom": 10.0, "centre_eV": -7.73, "lower_mark_eV": -8.0, "upper_mark_eV": -7.4}, "Ga 4s": {"electrons_per_atom": 1.2, "centre_eV": -6.96, "lower_mark_eV": -10.4, "upper_mark_eV": -2.5}, "Ga 4p": {"electrons_per_atom": 2.6, "centre_eV": -3.6, "lower_mark_eV": -8.7, "upper_mark_eV": -0.9}, "Ge 4s": {"electrons_per_atom": 1.4, "centre_eV": -8.97, "lower_mark_eV": -10.8, "upper_mark_eV": -3.8}, "Ge 4p": {"electrons_per_atom": 3.4, "centre_eV": -3.22, "lower_mark_eV": -7.0, "upper_mark_eV": -1.0}}, "states_at_the_fermi_level_per_eV_per_atom": 0.2, "mean_states_per_eV_per_atom_in_ranges_from_the_fermi_level": {"−1.5 to 0 eV": 0.29, "−0.3 to 0 eV": 0.23, "0 to 0.3 eV": 0.18, "0 to 1.5 eV": 0.33}, "shares_at_the_fermi_level_percent": {"Ga 4p": 37, "Ge 4p": 21, "Sr 4d": 14, "Ga 4s": 10, "Ge 4s": 3, "Zn 3d": 1, "the rest": 13}, "states_at_the_fermi_level_per_eV_per_atom_of_its_element": {"Sr 4d": 0.14, "Zn 3d": 0.008, "Ga 4s": 0.051, "Ga 4p": 0.18, "Ge 4s": 0.026, "Ge 4p": 0.21}}, "ground_state": {"method": "r²SCAN", "program": "our DFT code", "energy_above_hull_meV_per_atom": 22, "magnetic_order": "none"}, "notes_on_the_results": {"notes": ["Within 1.5 eV of the Fermi level the density of states, per eV and atom and averaged over about 0.1 eV, is highest (0.49) at +0.85 eV. Within 1.5 eV of the Fermi level it is lowest (0.17) at +0.10 eV."]}, "run_times": {"this_property": ["Our DFT code, r²SCAN single point with density of states, 2 runs (5 atoms, 9×9×9 k-mesh, 16×16×16 k-mesh for the density of states): 26 to 29 s each on 16 vCPUs (AMD EPYC).", "Of these, the runs added for the analysis of the shells (methods run: r²SCAN) used 7.7 vCPU-minutes.", "Of these, the runs added for the analysis of the Fermi level (methods run: r²SCAN) used 6.9 vCPU-minutes.", "A calculation may also rest on runs that weren't added for it."]}}